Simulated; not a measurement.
{"formula": "Er2Fe17C3", "space_group": "R-3m", "property": "plasma frequency and Fermi velocity", "method": {"name": "r²SCAN", "program": "Our DFT code and BoltzTraP2 26.3.1", "known_error": "In our tests on 28 metals, its plasma frequencies missed the measured ones by 13% in the median and were mostly too high, most of all in the magnets Fe and FeSn, at 1.7 and 2.6 times the measured."}, "notes": ["BoltzTraP2 interpolated the bands from 663 irreducible k-points. The sums over the Fermi surface are at 300 K, without spin–orbit coupling. The plasma frequency is Drude's, unscreened. All electrons are taken to have one mean free path λ, which isn't calculated. Correlations that make electrons heavier are left out.", "These are the figures of the magnetic order that is given, and can change much with that order.", "The remaining notes are on the crystal's structure and ground state.", "Er is calculated as trivalent, with its 4f electrons held in the core, so their moment and levels are left out. Its PAW file is pslibrary's, regenerated with an added f projector that was set by agreement with VASP.", "r²SCAN puts the magnetic metals Cr, Fe and Co too low in energy beside many of their compounds, so one that has been made can seem unstable, most of all where that element is among its competing phases.", "r²SCAN can give a metal moments that are too large, or that the real one lacks, and can choose the wrong order."], "structure": {"cell": {"a": 8.672, "c": 12.529}, "sites": [["Er", "6c", 0, 0, 0.3408], ["Fe", "6c", 0, 0, 0.0965], ["Fe", "9d", 0.5, 0, 0.5], ["Fe", "18f", 0.2833, 0, 0], ["Fe", "18h", 0.1632, 0.8368, 0.1797], ["C", "9e", 0.5, 0, 0]], "relaxed_in": "r²SCAN", "starting_structure": "a calculated one from the Materials Project"}, "values": {"plasma_frequency_eV": 2.16, "rms_fermi_velocity_1e5_m_per_s": 2.01, "resistivity_times_mean_free_path_1e-16_ohm_m2": 24.3, "lowest_plasma_frequency_eV": 2.06, "highest_plasma_frequency_eV": 2.34, "resistivity_times_mean_free_path_along_best_axis_1e-16_ohm_m2": 22.2, "resistivity_times_mean_free_path_along_worst_axis_1e-16_ohm_m2": 25.5, "spin_polarisation_of_current_percent": 53}, "ground_state": {"method": "r²SCAN", "program": "our DFT code", "energy_above_hull_meV_per_atom": 48, "magnetic_order_without_4f_moments": "ferromagnetic"}, "notes_on_the_results": {"notes": ["The plasma frequency is 2.06 eV in the ab plane and 2.34 along c, with a root mean square of 2.16.", "The resistivity times λ is 25.5 × 10⁻¹⁶ Ω m² in the ab plane and 22.2 along c, with a harmonic mean of 24.3.", "The mean plasma frequency is 1.89 eV for the majority spin and 1.05 eV for the minority spin, which add in squares. In these sums the two spins have 0.39 and 0.16 states per eV and atom, with root-mean-square velocities of 2.09 and 1.82 × 10⁵ m/s. With one relaxation time, the current's spin polarisation is 53%, in favour of the majority spin."]}, "run_times": {"this_property": ["Our DFT code, r²SCAN single point with band energies, 14 runs (22 atoms, 400 k-points, spin-polarised): from 41 s (bands at 44 k-points) to 97 s (bands at 160 k-points) on 16 vCPUs (AMD EPYC), summing to 17 min.", "BoltzTraP2, band interpolation and Boltzmann transport, 4 runs (22 atoms, 18 bands): from 6 s (44 irreducible k-points) to 9 s (663 irreducible k-points) on 4 vCPUs (AMD EPYC), summing to 27 s.", "Together these used 4.4 vCPU-hours."]}}